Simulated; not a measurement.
{"formula": "Ba4AgAuO6", "space_group": "Cmcm", "property": "point defect", "of": {"defect": "Ba vacancy", "site": ["Ba", "8e", 0.3536, 0, 0]}, "method": {"name": "HSE06 supercell at one k-point, with the atoms held where r²SCAN left them after a search in PBEsol, and corrected for its size", "program": "VASP 6.6.1, with our DFT code for the band gap and the permittivities, and pydefect 0.10.1 for the correction", "known_error": "This sort of defect wasn't checked systematically, but donors' levels deeper than 0.1 eV were 0.3 eV from measured ones on average, and anion vacancies' 0.5 eV; it binds localised holes less deeply than our study in r²SCAN, by up to 2 eV in the widest gaps."}, "notes": ["At a charge of 0 or above, the vacancy's holes can bond the anions around it in many ways. So further starting structures brought those anions together, or moved one towards the empty site. The most promising new structures, if any, were also relaxed in r²SCAN, and count where it finds them clearly lower. A still lower one isn't ruled out.", "The remaining notes are on the crystal's structure and ground state.", "r²SCAN puts Cu's and Ag's filled d levels too high, so such a compound's gap is typically 0.8 to 1.5 eV too narrow, and can close."], "caution": "Some of these results are doubtful; see the notes after them.", "values": {"host_band_gap_eV": 3.06, "stable_charges": [0, -1, -2], "further_charges_may_be_stable": true, "transition_levels": [{"charges": "0/-1", "above_valence_band_eV": null, "below_conduction_band_eV": null}, {"charges": "-1/-2", "above_valence_band_eV": 0.43, "below_conduction_band_eV": 2.63}]}, "structure": {"cell": {"a": 13.258, "b": 5.807, "c": 11.431}, "sites": [["Ag", "4c", 0, 0.4052, 0.25], ["Ba", "8e", 0.3536, 0, 0], ["Ba", "8g", 0.1457, 0.9338, 0.25], ["Au", "4a", 0, 0, 0], ["O", "8e", 0.1538, 0, 0], ["O", "8f", 0, 0.27, 0.6089], ["O", "8g", 0.1598, 0.4022, 0.25]], "relaxed_in": "r²SCAN", "starting_structure": "a measured one from the Crystallography Open Database"}, "ground_state": {"method": "r²SCAN", "program": "our DFT code", "energy_above_hull_meV_per_atom": 0, "magnetic_order": "none"}, "notes_on_the_results": {"notes": ["Charges from +2 to −2 were calculated, in a supercell of 72 atoms whose images lie 10.9 Å apart. There, at one mean-value k-point, away from Γ, VASP relaxed 30 defect structures with PBEsol, and then, with r²SCAN, the best at each charge that the defect held. A relaxation stops, often at its first step in the second functional, once it is predicted to gain under 4 meV more in the first or 8 meV in the second, and that gain is counted. One that runs out of steps may have up to 50 meV left. The size correction (after Kumagai and Oba) uses a static permittivity of 12 to 20 by axis. Of two sites it is on the one that is lowest at a charge of −2, by 0.11 eV in PBEsol. Its other charges were started only there, and on another site its levels may differ.", "VASP then ran HSE06 on two of the defect's structures and on the perfect cell, with the atoms held. Those are the states that were stable in r²SCAN or might become so, and the hybrid hasn't tested any other charge. The valence-band top is the perfect cell's highest level, moved by r²SCAN's step from its k-point to the true top, and the gap of 3.1 eV is HSE06's by our DFT code. These values leave out spin–orbit coupling, which hardly changes the ground state's gap.", "As the Fermi level rises through the gap, the defect's charge goes from 0 to −1, then −2. (0/−1) isn't settled: at a charge of 0, a further hole may well be held like the one before it, but this method can't show by how much. (−1/−2) lies 0.43 eV above the valence-band top and 2.63 eV below the conduction-band bottom. It isn't known whether the defect can turn positive.", "Counting from the valence-band top, the study from r²SCAN's energies, in the same gap, has (0/−1) not settled; (−1/−2) at 0.64 eV. That study's energy at a charge of −1 isn't plain r²SCAN's, whose self-interaction tends to spread a carrier. The trapped hole's energy is taken from its orbital, as calculated in the same structure without that carrier.", "At a charge of −2, its 7 nearest O (at first 2.65 to 2.92 Å away) move about 0.2 Å outwards. At a charge of −1, with one unpaired electron and 65% of the atoms' spin on one Ag and two O, its 7 nearest O (at first 2.65 to 2.92 Å away) move about 0.2 Å outwards.", "With self-interaction taken out, the study in r²SCAN traps a hole 0.64 eV from the valence-band top, at a charge of −1. Methods can differ by half an eV or more on such a carrier, even on one structure.", "The study in r²SCAN has these doubts, which the hybrid hasn't tested. With the Fermi level at the conduction-band bottom, Ag on Ba's site and a distant vacancy of Ag together cost 0.9 eV less, so there this vacancy may turn into such a pair. With the Fermi level at the conduction-band bottom, Au on Ba's site and a distant vacancy of Au together cost 0.7 eV less, so there this vacancy may turn into such a pair.", "HSE06 often makes so wide a gap too narrow, by a few tenths of an eV or, in the widest, by over 2 eV, so levels may lie further from one edge or both than is given, and one just inside the true gap may be missed."]}, "run_times": {"this_property": ["Our DFT code, r²SCAN single point (24 atoms, 24 k-points): 23 s on 4 vCPUs (AMD EPYC).", "Our DFT code, HSE06 single point with band energies (24 atoms, 24 k-points, bands at 5 k-points): 4.9 min on 16 vCPUs (AMD EPYC).", "Our DFT code, r²SCAN single point with band energies (24 atoms, 75 k-points, bands at 4 k-points): 11 s on 16 vCPUs (AMD EPYC).", "Our DFT code, r²SCAN DFPT Γ-point phonons, permittivity and Born charges with their ground state (24 atoms, 40 k-points, further k-points of its own for the field's response): 8.4 min on 16 vCPUs (Intel Xeon).", "pydefect, finite-size charge corrections, 36 runs: 2 to 9 s each on 4 vCPUs (AMD EPYC), summing to 2.3 min.", "Its runs, timed or not, include those on the perfect crystal, and the semilocal search for the defect's structures."]}}